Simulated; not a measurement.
{"formula": "K2TaCl6", "space_group": "Fm-3m", "property": "electronic permittivity and Born charges", "method": {"name": "HSE06 perturbation theory, with the ions held, on the structure from r²SCAN+rVV10, in its magnetic order and averaged over that order's domains", "program": "dft", "known_error": "In our tests of HSE06 on 15 magnetic insulators, beside four in which it gave no value or didn't finish, the electronic permittivity was typically 6% from the measured one, and no crystal's mean error was much over 10%, except in two compounds of Eu, whose values were 20 and 51% too high, but no tested crystal had a moment on a 4d or 5d metal."}, "notes": ["The indices and the reflectance, at normal incidence, hold well below the gap and above the vibrations, and the polarisability is by Clausius and Mossotti's relation.", "Tensors have x along a and y in the plane of a and b, and a Born tensor is that of the atom at its site's listed position, with a row for each direction of the field.", "The values leave out spin–orbit coupling.", "The remaining notes are on the crystal's structure and ground state.", "A real form can lie above another if it is made at high pressure or temperature. DFT can also misrank two forms, as r²SCAN puts rutile above anatase, and hcp Co above bcc.", "Without a U, the gap in r²SCAN+rVV10 of a compound with moments on an open d shell can be several times too narrow.", "The magnetic orders were compared without spin–orbit coupling, which is strong on Ta, and can change which is lowest.", "r²SCAN+rVV10 can choose the wrong magnetic order, or give one to a crystal that really has none."], "caution": "Some of these results are doubtful; see the notes after them.", "structure": {"cell": {"a": 9.799}, "sites": [["K", "8c", 0.25, 0.25, 0.25], ["Ta", "4a", 0, 0, 0], ["Cl", "24e", 0.2454, 0, 0]], "relaxed_in": "r²SCAN+rVV10", "starting_structure": "a measured one from the Crystallography Open Database"}, "values": {"electronic_permittivity": 3.1, "refractive_index": 1.76, "principal_refractive_indices": [1.76, 1.76, 1.76], "birefringence": 0.0, "reflectance_below_the_gap": 0.076, "electronic_polarisability_Å3_per_formula_unit": 23.1, "electronic_permittivity_tensor": [[3.1, 0, 0], [0, 3.1, 0], [0, 0, 3.1]], "born_charges_e": [{"site": "K", "mean": 1.26}, {"site": "Ta", "mean": 4.04}, {"site": "Cl", "mean": -1.09, "tensor": [[-1.87, 0, 0], [0, -0.7, 0], [0, 0, -0.7]]}]}, "measured": ["Measured on K2TaCl6 (phase not stated): refractive index 1.789."], "ground_state": {"method": "r²SCAN+rVV10", "program": "dft", "energy_above_hull_meV_per_atom": 7, "magnetic_order": "ferromagnetic"}, "notes_on_the_results": {"notes": ["Where the gap without exact exchange is narrow or closed, as it is here, HSE06's electronic permittivity can be far off.", "The structure's stability wasn't tested in HSE06. In PBEsol+U a vibration at Γ is imaginary, at 39i cm⁻¹.", "The remaining notes are on the crystal's structure and ground state.", "Its volume ends 6% smaller than in the measured structure from which it began, which is beyond the usual error.", "Another structure of this formula, one built by analogy with a form of K₂NbCl₆, in space group P4/mnc, lies 6 meV per atom below the crystal.", "A distortion to a lower symmetry strains the crystal by up to 1.4% and shifts atoms by up to 0.01 Å, which is averaged out in the structure that is given."]}, "run_times": {"this_property": ["HSE06 single point (9 atoms, 50 k-points, spin-polarised): 17 s on 16 vCPUs (AMD EPYC).", "HSE06 DFPT permittivity and Born charges with their ground state (9 atoms, 50 k-points, further k-points of its own for the field's response, spin-polarised): 4.0 min on 32 vCPUs (AMD EPYC).", "Together these used 2.2 vCPU-hours."]}}